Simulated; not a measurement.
{"formula": "LuNiSn", "space_group": "Pnma", "property": "optical response and colour of a metal", "method": {"name": "r²SCAN", "program": "dft", "known_error": "In our tests on 21 metals, its reflectance near 633 nm missed the measured one by 4 percentage points in the median, but by 19 to 28 in copper, TiN and AuAl₂, and in an earlier test by 38 in VN."}, "notes": ["The spectrum is that of independent particles, without local fields or spin–orbit coupling. The free electrons' damping isn't calculated, but taken as 0.1 eV. The transitions between bands are smeared by 0.1 eV, and their lifetimes, which would smooth peaks and dips, are left out.", "A reflectance is a flat surface's at normal incidence, and the colour is that of its mirror reflection in daylight. They and ε are means over polarisations. The film is free-standing and has that mean ε, and the sunlight is AM1.5G. The sphere is far smaller than the wavelength, and a value for a range is a mean over photon energy.", "The lowest plasmon is taken as the first energy at which ε₁ rises through zero with an ε₂ under 2, or under 5 if that zero is sharp. The strongest peak of energy loss can lie far higher. Over 8 eV ε₁ often grazes zero, so the plasmon can be many eV wide, and another zero could have counted. Its energy hasn't been tested against measurement."], "caution": "The crystal's structure or ground state is in some doubt; see the notes after the results.", "structure": {"cell": {"a": 6.927, "b": 4.391, "c": 7.571}, "sites": [["Lu", "4c", 0.0124, 0.25, 0.2022], ["Ni", "4c", 0.2966, 0.25, 0.9149], ["Sn", "4c", 0.1906, 0.25, 0.5868]], "relaxed_in": "r²SCAN", "starting_structure": "a calculated one from the Materials Project"}, "values": {"unscreened_plasma_energy_of_free_electrons_eV": 3.87, "least_unscreened_plasma_energy_over_polarisations_eV": 3.46, "polarisation_of_plasmon_and_onset": "along b", "lowest_plasmon_eV": 15.11, "interband_onset_eV": null, "reflectance_percent": {"450 nm": 43, "550 nm": 45, "633 nm": 51, "650 nm": 52}, "permittivity_at_633_nm": {"ε1": 1.9, "ε2": 17}, "interband_ε2": {"0.5 eV": 35, "0.75 eV": 18, "1 eV": 19, "1.25 eV": 21, "1.5 eV": 19, "2 eV": 16, "3 eV": 12, "5 eV": 8.8}, "colour_CIELAB": {"L*": 73, "a*": 4, "b*": 4, "C*": 6}, "sunlight_absorbed_by_an_opaque_piece_percent": 49, "daylight_through_a_10_nm_film_percent": 32, "width_of_hyperbolic_range_eV": 0.0, "absorption_of_a_small_sphere_in_water_um2_per_um3": {"400 to 700 nm": 17, "700 to 1350 nm": 6.6}, "mean_interband_ε2_from_800_to_2500_nm": 21}, "ground_state": {"method": "r²SCAN", "program": "dft", "energy_above_hull_meV_per_atom": 0, "magnetic_order": "none"}, "notes_on_the_results": {"notes": ["The free electrons' plasma energy is 3.87 eV (3.5 along a, 4.5 along b and 3.5 along c). The plasmon is given for light polarised along b, where the crystal conducts best. That polarisation's ε₁ first rises through zero at 1.26 eV, but with an ε₂ of 9.5 that is too damped to count as a plasmon. The lowest zero that is sharp, or has little loss, is the plasmon at 15.11 eV.", "Up to 8 eV, the mean ε₂ of the transitions between bands has a local peak of 24 at 1.2 eV. For light polarised along b, the ε₂ of the transitions between bands is already over 1 at 0.3 eV, the lowest energy that is looked at, so no onset is given. A clear window, in which it stays under 1 just above the plasmon, is looked for only where the plasmon lies under 5 eV.", "At 633 nm, by axis, ε is −5.6 + 13i along a, 2.6 + 13i along b and 8.6 + 25i along c. Depending on the polarisation, it reflects 57% along a, 43% along b and 53% along c, a contrast of 14 points.", "The absorption of a small sphere of it in water has no strong, clear peak between 0.5 and 5 eV, but rises to 54 μm² per μm³ by 5 eV. The sphere's plasmon needs ε₁ near −3.5 and a small ε₂.", "From 0.67 eV to 2.35 eV, ε₁ is negative for one polarisation and positive for another, and that is the widest of several such stretches. But to count as hyperbolic it has to be larger in size than ε₂ in both, and no such range is 0.05 eV wide. Within that stretch it comes nearest at 0.96 eV, where ε is 23 + 29i along a, −12 + 12i along b and −4.1 + 18i along c.", "The remaining notes are on the crystal's structure and ground state.", "Learned potentials relaxed some other structures of this formula and put them higher, and DFT didn't calculate them, so one may still be lower."]}, "run_times": {"this_property": ["r²SCAN single point with independent-particle optics (12 atoms, 240 k-points, 60-point k-mesh for the optics, 223 bands, k·p interpolation between the k-points): 3.1 min on 4 vCPUs (AMD EPYC)."]}}